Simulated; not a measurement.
{"formula": "Sr2CoMoO6", "space_group": "C2/m", "property": "magnetic ordering temperature, exchange couplings and magnons", "method": {"name": "r²SCAN+U (U = 2.3 eV on Co and 2.7 eV on Mo) fit to collinear orders' energies, with a classical Monte Carlo", "program": "The DFT code and UppASD 6.0.2", "known_error": "On oxides and fluorides with a U it was mostly too low, and came within a quarter of the measured ordering temperature for 7 of 9 in our first test but only 1 of 11 in a second, where it gave 0.1 to 2 times the measured one, and it was far too high for a ferromagnetic iodide."}, "notes": ["These values belong to the calculated collinear order, which may well not be the real one, and another order would have others.", "The couplings are from the energies of collinear orders, with the relaxed crystal held. 17 runs were made, in cells of up to 40 atoms. The k-meshes have 16 to 32 points.", "The model leaves out anisotropy, which can hold a collinear order against a small gain.", "The Curie–Weiss temperature is much rougher than an ordering temperature, and can have the wrong sign where couplings compete.", "A coupling's neighbours are the number of such pairs that an atom of its first site has, on average.", "With the same couplings, quantum spins S would have mean-field and Curie–Weiss temperatures (S + 1)/S times as large as these classical ones.", "With a U the couplings and magnons may still be too strong. Classical spins order too low, which can hide that in the temperature.", "The remaining notes are on the crystal's structure and ground state.", "In our tests on oxides, the gap in r²SCAN with a U missed measured ones by 0.5 eV on average, and was about as often too wide as too narrow.", "r²SCAN+U can choose the wrong magnetic order, or give one to a crystal that really has none.", "With a U, an order of the d orbitals can distort a crystal far more than it really does."], "caution": "Some of these results are doubtful; see the notes after them.", "structure": {"cell": {"a": 9.689, "b": 5.58, "c": 5.632, "beta": 125.52}, "sites": [["Sr", "4i", 0.2512, 0, 0.7553], ["Co", "2a", 0, 0, 0], ["Mo", "2d", 0, 0.5, 0.5], ["O", "4i", 0.2603, 0, 0.3149], ["O", "8j", 0.0289, 0.2593, 0.7677]], "relaxed_in": "r²SCAN+U (U = 2.3 eV on Co and 2.7 eV on Mo)", "starting_structure": "a calculated one from the Materials Project"}, "values": {"neel_temperature_K": null, "mean_field_temperature_K": null, "curie_weiss_temperature_K": -51, "model_keeps_the_order": false, "magnon_bandwidth_meV": null, "mean_spins_with_what_they_induce_μB": {"Co": 3.0}, "chief_couplings": [{"pair": "Co–Co", "distance_Å": 5.59, "neighbours": 2, "spins": "parallel", "J_meV": -0.3}, {"pair": "Co–Co", "distance_Å": 5.59, "neighbours": 2, "spins": "opposed", "J_meV": -0.29}, {"pair": "Co–Co", "distance_Å": 5.59, "neighbours": 2, "spins": "parallel", "J_meV": -0.16}, {"pair": "Co–Co", "distance_Å": 5.59, "neighbours": 2, "spins": "opposed", "J_meV": -0.15}, {"pair": "Co–Co", "distance_Å": 5.59, "neighbours": 2, "spins": "opposed", "J_meV": -0.12}, {"pair": "Co–Co", "distance_Å": 5.63, "neighbours": 2, "spins": "parallel", "J_meV": -0.11}, {"pair": "Co–Co", "distance_Å": 7.89, "neighbours": 2, "spins": "opposed", "J_meV": -5.44}]}, "ground_state": {"method": "r²SCAN+U", "program": "dft", "energy_above_hull_meV_per_atom": 0, "magnetic_order": "antiferromagnetic"}, "notes_on_the_results": {"notes": ["They are fitted to E = −Σ J e·e over pairs of unit vectors, so a positive J favours parallel spins. There are 7 couplings, out to 7.9 Å, which take in those of longer bonds. The fit misses the energies by 0.06 meV per spin, where those energies span 12 meV per spin. One of the orders lies 0.27 meV per spin below the calculated order.", "All of one atom's couplings add up to: Co +10.8 meV. In such a sum each counts as positive where it favours this order. In the model, parallel spins lie 12 meV per spin above this order, with the structure held.", "Cooled in UppASD, the model ends in a spiral or canted state, 0.33 meV per spin below this order. That gain is 5.8% of the cooled state's energy. In that state the Co–Co pairs at 5.59 Å that are opposed in this order have a mean cosine of −0.06, and the Co–Co pairs at 5.59 Å that are parallel in this order have a mean cosine of −0.04.", "In a classical Monte Carlo (UppASD) the cooled state orders at 13 K, against 45 K in mean field. Since that state isn't the collinear order that was calculated, neither of its temperatures is given as a value. In two directions or three the order has next to no stiffness against a slow twist, since its couplings are weak there, or cancel. The Monte Carlo's figure then rests on what little holds the order together, and on the shape of the sample that was simulated, so it isn't given as a value. Whether and where the real crystal orders would also depend on quantum fluctuations and on the anisotropy, which is left out.", "The remaining notes are on the crystal's structure and ground state.", "The crystal's relaxation began in space group I4/mmm with 10 atoms in the primitive cell, and didn't keep that symmetry."]}, "run_times": {"this_property": ["r²SCAN+U single point, 17 runs (spin-polarised): from 11 s (20 atoms, 32 k-points) to 62 s (40 atoms, 16 k-points) on 16 vCPUs, summing to 9.7 min.", "UppASD, classical Heisenberg Monte Carlo temperature scan with the model's ground state (2 spins and 14 couplings per cell, supercells of some thousands of spins): 39 s on 16 vCPUs (AMD EPYC).", "Together these used 2.7 vCPU-hours."]}}